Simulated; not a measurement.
{"formula": "Ti5ZnIn4", "space_group": "P4/mmm", "property": "Bader charges", "method": {"name": "r²SCAN, with Bader's analysis of the density", "program": "our DFT code", "known_error": "In our tests on over 100 crystals, our DFT code's and VASP's mean charges of an element differed by 0.01 e in the median, and by about 0.3 e at most, in perchlorates, where our DFT code's match a calculation with all the electrons."}, "notes": ["Sites are numbered by element in the order of the structure's list, and are given only where an element's atoms differ by 0.05 e or more.", "A Bader charge is not an oxidation state: in a salt it's usually smaller, and in an alloy it also counts how the atoms share the space.", "Our own script averages the atoms' charges, and gives any maximum of the density on a bond between two like atoms of a non-metal or metalloid to those atoms.", "Electrons between the atoms, as in an electride, count as an atom's unless the density has a maximum there.", "The remaining notes are on the crystal's structure and ground state.", "r²SCAN can give a metal moments that are too large, or that the real one lacks, and can choose the wrong order."], "caution": "The crystal's structure or ground state is in some doubt; see the notes after the results.", "values": {"mean_charges_e": {"Ti": 0.9, "Zn": -1.12, "In": -0.85}, "charges_of_unlike_sites_e": {"Ti1": 0.84, "Ti2": 0.85, "Ti3": 0.99}, "mean_basin_volumes_Å3": {"Ti": 13.6, "Zn": 19.8, "In": 24.0}}, "structure": {"cell": {"a": 2.958, "c": 20.969}, "sites": [["Ti", "1a", 0, 0, 0], ["Ti", "2g", 0, 0, 0.2049], ["Ti", "2g", 0, 0, 0.4131], ["Zn", "1d", 0.5, 0.5, 0.5], ["In", "2h", 0.5, 0.5, 0.1025], ["In", "2h", 0.5, 0.5, 0.308]], "relaxed_in": "r²SCAN", "starting_structure": "a calculated one from the Alexandria database"}, "ground_state": {"method": "r²SCAN", "program": "our DFT code", "energy_above_hull_meV_per_atom": 15, "magnetic_order": "ferrimagnetic", "kind_of_order_is_decided_in_this_method": false}, "notes_on_the_results": {"notes": ["The remaining notes are on the crystal's structure and ground state.", "The magnetic order is undecided, since the lowest states are too close to rank with confidence."]}, "run_times": {"this_property": ["Our DFT code, r²SCAN single point with Bader charges (10 atoms, 576 k-points, spin-polarised): 42 s on 16 vCPUs (AMD EPYC)."]}}